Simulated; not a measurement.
{"formula": "Mn2SiO4", "space_group": "Pnma", "property": "the elastic constants, and the bulk, shear and Young's moduli", "method": {"name": "small strains, starting from the crystal as relaxed in vdW-DF3-opt2", "program": "VASP 6.6.1", "run_in": "vdW-DF3-opt2", "as_run": ["VASP strained the relaxed crystal, in vdW-DF3-opt2."], "in_general": "The cell is strained slightly along each independent direction, its atoms are relaxed, and the elastic constants are read from the stresses, in the ground state's own method and magnetic order. The moduli are Hill's means for a dense polycrystal at 0 K. They say how a perfect crystal gives at first, and nothing of when it yields or breaks. Our DFT code, VASP or ABINIT gives the forces and stresses, and our own scripts fit the constants to them. Outside our DFT code they also relax the atoms, and they correct VASP's stress for its cutoff."}, "notes": ["VASP strained the relaxed crystal, in vdW-DF3-opt2."], "values": {"bulk_modulus_in_GPa": 123, "shear_modulus_in_GPa": 44, "Young's_modulus_in_GPa": 118}, "structure": {"cell": {"a": 10.488, "b": 6.243, "c": 4.903}, "sites": [["Mn", "4a", 0, 0, 0], ["Mn", "4c", 0.2169, 0.25, 0.4818], ["Si", "4c", 0.4025, 0.25, 0.9267], ["O", "4c", 0.0487, 0.25, 0.712], ["O", "4c", 0.4057, 0.25, 0.2595], ["O", "8d", 0.1651, 0.5386, 0.2838]], "relaxed_in": "vdW-DF3-opt2", "starting_structure": "a measured one from the Crystallography Open Database"}, "notes_on_the_results": {"notes": ["Elastic constants in GPa (atoms relaxed under strains of about 1%, x along a and y in the plane of a and b): C₁₁ = 151, C₁₂ = 89.4, C₁₃ = 83.4, C₂₂ = 204, C₂₃ = 96.0, C₃₃ = 239, C₄₄ = 41.0, C₅₅ = 45.6, C₆₆ = 31.4.", "A polycrystal, by Hill's mean: bulk modulus 123 GPa, shear modulus 43.9 GPa, Young's modulus 118 GPa, Poisson's ratio 0.34."]}, "run_times": {"this_calculation": ["The learned potential PET-OMat, finite-difference Hessian to precondition DFT's relaxation, 7 runs (28 atoms): 10 to 13 s each on 4 vCPUs (Intel Xeon), summing to 81 s.", "VASP, vdW-DF3-opt2 relaxation in a fixed cell for the elastic constants, 7 runs (28 atoms, 60 k-points, spin-polarised): from 11 min (2 steps) to 23 min (4 steps) on 32 vCPUs, summing to 2.0 h.", "Together these used 64 vCPU-hours."]}}